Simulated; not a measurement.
{"formula": "CdInPS", "space_group": "R3m", "property": "point defect", "of": {"defect": "Y on Cd's site"}, "method": {"name": "HSE06 supercell at one k-point, with the atoms held where r²SCAN+rVV10 left them after a search in PBEsol, and corrected for its size", "program": "VASP 6.6.1, with our DFT code for the band gap and the permittivities, and pydefect 0.10.1 for the correction"}, "notes": ["Charges from +1 to −1 were calculated, in a supercell of 48 atoms whose images lie 11.0 Å apart. There, at one mean-value k-point, away from Γ, VASP relaxed ten defect structures with PBEsol, and then, with r²SCAN+rVV10, the best at each charge that the defect held. A relaxation stops, often at its first step in the second functional, once it is predicted to gain under 4 meV more in the first or 8 meV in the second, and that gain is counted. One that runs out of steps may have up to 50 meV left. The size correction (after Kumagai and Oba) uses a static permittivity of 10.6 to 10.8 by axis.", "Only the nearest neighbours are listed, so longer bonds may be left out.", "A shallow level's depth isn't the hybrid's own, since the model takes its mass and permittivity from the study in r²SCAN.", "The remaining notes are on the crystal's structure and ground state.", "The gap in r²SCAN+rVV10 is typically 20 to 30% too narrow, by our tests."], "caution": "Some of these results are doubtful; see the notes after them.", "values": {"host_band_gap_eV": 1.58, "stable_charges": [1, 0], "transition_levels": [{"charges": "+1/0", "above_valence_band_eV": 1.56, "below_conduction_band_eV": 0.01, "kind": "shallow donor"}]}, "structure": {"cell": {"a": 4.148, "c": 20.371}, "sites": [["Cd", "3a", 0, 0, 0], ["In", "3a", 0, 0, 0.4966], ["P", "3a", 0, 0, 0.1242], ["S", "3a", 0, 0, 0.6208]], "relaxed_in": "r²SCAN+rVV10", "starting_structure": "a calculated one, made by putting other elements into a structure from the Materials Project or the Crystallography Open Database and relaxing it with the learned potential PET-OMat"}, "ground_state": {"method": "r²SCAN+rVV10", "program": "our DFT code", "energy_above_hull_meV_per_atom": 12, "magnetic_order": "none"}, "notes_on_the_results": {"notes": ["VASP then ran HSE06 on two of the defect's structures and on the perfect cell, with the atoms held. Those are the states that were stable in r²SCAN or might become so, and the hybrid hasn't tested any other charge. The valence-band top is the perfect cell's highest level, moved by r²SCAN's step from its k-point to the true top, and the gap of 1.6 eV is HSE06's by our DFT code.", "As the Fermi level rises through the gap, the defect's charge goes from +1 to 0. (+1/0) is shallow: no deeper state of its electron was found, and a hydrogen-like model with a calculated band mass of 0.13 free-electron masses binds it by roughly 0.015 eV. No negative state was found to be stable in the gap.", "Counting from the valence-band top, the study from r²SCAN+rVV10's energies, in the same gap, has (+1/0) shallow, about 0.015 eV from the conduction-band bottom by a hydrogen-like model.", "At a charge of +1, it has 3 S at 2.61 Å and 1 P at 2.70 Å, where Cd had 1 P at 2.53 Å and 3 S at 2.57 Å.", "In HSE06 some of the charge is in a band at a charge of 0, so that state is left out.", "At a charge of −1 the extra electrons spread widely from each of the search's usual starting structures that settled in PBEsol, whose conduction band lies too low. So four distorted starting structures were relaxed again at a k-point where that band lies 0.53 eV higher. The lowest structure that kept those electrons localised gave no such state back at the usual k-point, with its atoms held. A DX centre isn't ruled out.", "These further numbers aren't settled. A state at a charge of 0 isn't counted, since some of the charge is in a band. If it is counted, then by HSE06's own states, at +1 and 0, (+1/0) lies 0.71 eV inside the conduction band. The energy of so spread an electron depends on the cell. At its one k-point, the perfect crystal's lowest empty level lies 0.97 eV above the conduction-band bottom, and the electron gains up to 0.11 eV by exchange with itself."], "on_the_method": {"known_error": "Twenty donors' levels were 0.13 eV from measured ones on average, but the eight deeper than 0.1 eV were 0.3 off and the worst 1.2."}}, "run_times": {"this_property": ["Our DFT code, r²SCAN single point, 2 runs (4 atoms): 5 s (108 k-points) and 9 s (392 k-points) on 4 vCPUs (AMD EPYC).", "Our DFT code, r²SCAN single point with band energies, 2 runs (4 atoms, 108 k-points): 5 s (bands at 3 k-points) and 8 s (bands at 68 k-points) on 4 vCPUs (AMD EPYC).", "Our DFT code, HSE06 single point (4 atoms, 196 k-points): 12 s on 16 vCPUs (AMD EPYC).", "Our DFT code, r²SCAN single point with band energies (4 atoms, 196 k-points, bands at 4 k-points): 5 s on 4 vCPUs (AMD EPYC 9R45).", "Our DFT code, r²SCAN DFPT Γ-point phonons, permittivity and Born charges with their ground state (4 atoms, 256 k-points, 864-point k-mesh for the density and further k-points of its own for the field's response): 62 s on 4 vCPUs (Intel Xeon 6975P-C).", "pydefect, finite-size charge corrections, 11 runs: 2 to 3 s each on 4 vCPUs (AMD EPYC), summing to 31 s.", "Its runs, timed or not, include those on the perfect crystal, and the semilocal search for the defect's structures."]}}